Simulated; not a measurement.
{"formula": "CaScO(BO3)", "space_group": "Pnma", "property": "relaxed structure and formation energy", "method": {"name": "r²SCAN", "program": "dft", "known_error": "On oxides and halides in our tests, it missed measured formation enthalpies by 0.07 eV per atom and volumes by 1% on average. Its competing phases and elements may have used one too. Put on one zero, their energies agreed within 0.13 meV per atom in nine of ten, but about one magnetic run in fifty ended in another state."}, "notes": ["A learned potential took the relaxation's first steps, and DFT finished it. No distortion of lower symmetry was looked for, except any that an order of spins or orbitals brings, so the crystal may be unstable against one.", "The hull is built from a list of measured and predicted phases of these elements, in the same method. Most of those were relaxed by a learned potential and then loosely by DFT, which in a few left the potential's cell as it was.", "In our tests the cohesive energies of 22 transition metals missed by 0.4 eV per atom on average, and a compound carries its elements' errors in proportion.", "A label such as O1 counts that element's sites, in the structure's order.", "Our list of phases has no other structure of this formula, so none was compared.", "The gap in r²SCAN is typically 20 to 30% too narrow, by our tests."], "values": {"formation_energy_eV_per_atom": -3.36, "energy_above_hull_meV_per_atom": 0, "cohesive_energy_eV_per_atom": 6.74, "band_gap_eV": 4.83, "gap_is_direct": true, "least_direct_gap_eV": 4.83, "density_g_per_cm3": 3.29, "volume_Å3_per_atom": 11.53, "magnetic_order": "none", "dimensions_of_bonding": 3, "is_polar": false, "nearest_neighbours_Å": {"B–O": 1.37, "Sc–O": 2.07, "Ca–O": 2.31}, "neighbours": {"Ca": "7 O (3 at 2.31, 3 at 2.41 and 1 at 2.65 Å)", "Sc": "6 O at 2.07 to 2.24 Å [ScO₆ octahedron, angles 77 to 108°; 1 more O at 2.87 Å]", "B": "3 O (1 at 1.37 and 2 at 1.38 Å)", "O1": "3 Sc (2 at 2.07 and 1 at 2.08 Å) and 1 Ca at 2.31 Å", "O2": "1 B at 1.37 Å and 3 Ca (2 at 2.31 and 1 at 2.65 Å)", "O3": "1 B at 1.38 Å, 1 Sc at 2.15 Å (B–O–Sc 108°) and 2 Ca at 2.41 Å", "O4": "1 B at 1.38 Å, 2 Sc at 2.24 Å and 1 Ca at 2.41 Å"}, "shortest_distances_of_other_pairs_Å": {"Ca–B": 2.95, "Sc–Sc": 3.11, "Ca–Ca": 3.35, "Ca–Sc": 3.61}, "lowest_mixture_of_other_formulas": [{"formula": "Ca2B2O5", "space_group": "P2_12_12_1", "share_of_atoms": 0.643, "formation_energy_eV_per_atom": -3.066, "structure_is_from": "the Materials Project"}, {"formula": "Sc2O3", "space_group": "Ia-3", "share_of_atoms": 0.357, "formation_energy_eV_per_atom": -3.857, "structure_is_from": "the Materials Project"}], "energy_above_that_mixture_meV_per_atom": -12}, "measured": ["Measured at an unlisted temperature: a = 10.283 Å, b = 3.364 Å and c = 9.432 Å (Ma et al., Dalton Transactions, 2017; COD 7044319). The relaxed volume is 1.0% smaller. In the measured cell, the relaxed fractional coordinates put every atom within 0.03 Å of its measured place.", "Measured: volume 11.65 Å³/atom (296 K, diffraction)."], "structure": {"cell": {"a": 10.273, "b": 3.349, "c": 9.386}, "sites": [["Ca", "4c", 0.089, 0.25, 0.1563], ["Sc", "4c", 0.1085, 0.25, 0.5733], ["B", "4c", 0.1967, 0.25, 0.8649], ["O", "4c", 0.0028, 0.25, 0.3839], ["O", "4c", 0.0636, 0.25, 0.8751], ["O", "4c", 0.2577, 0.25, 0.7339], ["O", "4c", 0.2682, 0.25, 0.9897]], "relaxed_in": "r²SCAN", "before_relaxation": {"source": "a measured one from the Crystallography Open Database", "space_group": "Pnma", "cell": {"a": 10.283, "b": 3.364, "c": 9.432}, "sites": [["Ca", "4c", 0.0887, 0.25, 0.1591], ["Sc", "4c", 0.1101, 0.25, 0.5716], ["B", "4c", 0.1954, 0.25, 0.8649], ["O", "4c", 0.002, 0.25, 0.3844], ["O", "4c", 0.0621, 0.25, 0.8747], ["O", "4c", 0.2566, 0.25, 0.7343], ["O", "4c", 0.2662, 0.25, 0.9892]]}}, "notes_on_the_results": {"notes": ["Through its 7 O, Ca shares edges with 4 Ca, 2 Sc and 1 B, and corners with 3 Sc and 4 B. Through its 6 O, Sc shares edges with 2 Ca and 4 Sc, and corners with 3 Ca and 3 B. Through its 3 O, B shares an edge with 1 Ca, and corners with 4 Ca and 3 Sc.", "The formation energy is relative to fcc Ca, hcp Sc (ferromagnetic in r²SCAN, unlike the real metal; the moments lower that metal by about 40 meV per Sc atom), α-rhombohedral B and O₂ molecules.", "The relaxed crystal is itself among the listed phases, and the Materials Project or the COD lists a sample in its space group.", "No moments survive from a start with parallel spins.", "The band gap is direct, at Γ."]}, "run_times": {"relaxation_and_ground_state": ["r²SCAN single point, 2 runs (28 atoms): 17 s (126 k-points) and 26 s (32 k-points, spin-polarised) on 4 vCPUs.", "r²SCAN relaxation (28 atoms, 32 k-points, 6 steps): 43 s on 4 vCPUs (Intel Xeon Platinum 8375C).", "r²SCAN single point with band energies (28 atoms, 32 k-points, bands at 70 k-points): 9 s on 16 vCPUs (AMD EPYC).", "r²SCAN single point with band energies (28 atoms, 32 k-points, bands at 4 k-points): 20 s on 4 vCPUs (Intel Xeon Platinum 8488C).", "Together these used 9.5 vCPU-minutes."]}}